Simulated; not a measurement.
{"formula": "MgFeZn", "space_group": "Imma", "property": "altermagnetism and spin splitting", "method": {"name": "r²SCAN", "program": "our DFT code", "known_error": "Its classing of a given order agreed with a second analysis for all 137 antiferromagnets in our tests, so it is as sure as the calculated order and structure."}, "notes": ["The remaining notes are on the crystal's structure and ground state.", "r²SCAN puts the magnetic metals Cr, Fe and Co too low in energy beside many of their compounds, so one that has been made can seem unstable, most of all where that element is among its competing phases.", "r²SCAN can give a metal moments that are too large, or that the real one lacks, and can choose the wrong order."], "values": {"is_altermagnet": false, "largest_spin_moment_within_a_sphere_μB": 2.74, "best_other_order_less_best_altermagnet_meV_per_magnetic_atom": -174}, "structure": {"cell": {"a": 5.079, "b": 5.121, "c": 7.087}, "sites": [["Mg", "4e", 0, 0.25, 0.6208], ["Fe", "4c", 0.25, 0.25, 0.25], ["Zn", "4a", 0, 0, 0]], "relaxed_in": "r²SCAN", "starting_structure": "a guess, made by putting other elements into another crystal's structure, and relaxing or resizing it with learned potentials"}, "ground_state": {"method": "r²SCAN", "program": "our DFT code", "energy_above_hull_meV_per_atom": 94, "magnetic_order": "antiferromagnetic"}, "repeats": [{"of": "an analysis of altermagnetism", "report": ["VASP calculated it again in r²SCAN, from its magnetic order and with no atom moved. The largest moment in an atom's sphere is 2.74 μB, where it was 2.74.", "Spin symmetry: it isn't an altermagnet, since a translation takes one spin's atoms to the other's, which makes the two spins' bands the same at every k-point. VASP made no search of its own for magnetic orders. It recalculated the best order that isn't an altermagnet and the ground state's best order that is one. Against the best order that isn't an altermagnet, that rival lies 168 meV per Fe higher. That compares the best order of each sort on the structure and k-points of the search's rougher runs, and so leaves out what each gains by relaxing."], "run_times": {"this_calculation": ["VASP, r²SCAN single point (12 atoms, 36 k-points, spin-polarised, light settings): 4.8 min on 4 vCPUs (AMD EPYC).", "VASP, r²SCAN single point, 4 runs (spin-polarised): from 2.9 min to 30 min (both of those: 6 atoms, 480 k-points) on 16 vCPUs (AMD EPYC), summing to 57 min.", "Together these used 16 vCPU-hours."]}}], "notes_on_the_results": {"notes": ["In the calculated order, spins are parallel out to 2.54 Å, and opposed in all of the Fe–Fe pairs at 4.37 Å and in all at 5.06 Å. The real crystal's pattern can be another.", "It isn't an altermagnet, since a translation takes one spin's atoms to the other's, which makes the two spins' bands the same at every k-point. Of the orders that were searched, the best altermagnet lies 174 meV per Fe higher. That compares the best order of each sort on the structure and k-points of the search's rougher runs, and so leaves out what each gains by relaxing."]}}